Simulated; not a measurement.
{"formula": "Na2Se3", "space_group": "Pnma", "property": "point defect", "of": {"defect": "Sb on Se's site", "site": ["Se", "4c", 0.3813, 0.25, 0.197]}, "method": {"name": "r²SCAN supercell at one k-point, searched from several starting structures in PBEsol, corrected for its size, and set against HSE06's band edges", "program": "VASP 6.6.1, with our DFT code for the band edges and the permittivity, and pydefect 0.10.1 for the correction", "known_error": "Twenty-four acceptors' levels were 0.26 eV from measured ones on average, and mostly too deep; formation energies were 0.5 eV off for Schottky and Frenkel pairs, nearly all in halides, and a like calculation of neutral oxygen vacancies was 0.8 eV off."}, "caution": "The crystal's structure or ground state is in some doubt; see the notes after the results.", "structure": {"cell": {"a": 14.012, "b": 8.409, "c": 4.204}, "sites": [["Na", "8d", 0.1216, 0.0265, 0.2003], ["Se", "4c", 0.0204, 0.25, 0.647], ["Se", "4c", 0.2455, 0.25, 0.843], ["Se", "4c", 0.3813, 0.25, 0.197]], "relaxed_in": "r²SCAN", "starting_structure": "a guess, made by putting other elements into another crystal's structure, and relaxing or resizing it with learned potentials"}, "values": {"host_band_gap_eV": 1.4, "stable_charges": [1, 0, -1], "transition_levels": [{"charges": "+1/0", "above_valence_band_eV": 0.36, "below_conduction_band_eV": 1.03}, {"charges": "0/-1", "above_valence_band_eV": 1.21, "below_conduction_band_eV": 0.18}], "formation_energy_with_fermi_level_at_valence_band_top_eV": {"+1": 0.88, "0": 1.24, "-1": 2.45}, "formation_energy_with_fermi_level_in_mid_gap_eV": 1.24, "growth_for_these_energies": {"favours_the_defect": "most", "chemical_potentials_from_elements_at_0_K_eV": {"Sb": -1.02, "Se": -0.07}, "in_equilibrium_with": ["solid Na₂Se₂ from the Materials Project", "solid Na₃SbSe₄ from the Materials Project"]}, "unpaired_electrons": {"+1": 0, "0": 1, "-1": 0}, "capture_of_a_carrier": {"charge_before": -1, "captures": "hole", "zero_phonon_line_eV": 1.21, "relaxation_energy_eV": 0.3, "mean_phonon_energy_meV": 20, "huang_rhys_factor": 15.1, "classical_barrier_to_nonradiative_capture_eV": 0.69, "emission_peak_if_radiative_eV": 0.91, "emission_width_at_300_K_eV": 0.3}}, "ground_state": {"method": "r²SCAN", "program": "our DFT code", "energy_above_hull_meV_per_atom": 0, "magnetic_order": "none"}, "notes_on_the_results": {"notes": ["Charges from +1 to −1 were calculated, in a supercell of 80 atoms whose images lie 11.9 Å apart. There, at one mean-value k-point, away from Γ, VASP relaxed eleven defect structures with PBEsol, and then, with r²SCAN, the best at each charge that the defect held. A relaxation stops, often at its first step in the second functional, once it is predicted to gain under 4 meV more in the first or 8 meV in the second, and that gain is counted. One that runs out of steps may have up to 50 meV left. The size correction (after Kumagai and Oba) uses a static permittivity of 6.0 to 18.8 by axis. Of three sites it is on the one that is lowest at a charge of −1, by 0.61 and 0.71 eV in PBEsol. Its other charges were started only there, and on another site its levels may differ.", "Aligned by the mean electrostatic potential, HSE06's valence-band top lies 0.36 eV below r²SCAN's, and its conduction-band bottom 0.24 eV above r²SCAN's, whose gap is 0.79 eV with the supercell's settings. Unless it is said below, a deep level stays put while those edges move, so its depth changes by that edge's shift.", "At a charge of −1, it has 2 Se at 2.68 Å and 4 Na at 3.14 to 3.19 Å, where Se had 2 Se at 2.42 Å and 4 Na at 3.14 Å. At a charge of 0, with one unpaired electron and 52% of the atoms' spin on one Sb, it has 2 Se at 2.60 Å, where Se had 2 Se at 2.42 Å. At a charge of +1, it has 2 Se at 2.56 Å, where Se had 2 Se at 2.42 Å.", "At a charge of −1 the defect can capture a hole from the valence-band top, which frees 1.21 eV. The atoms then move, by 2.5 amu^½ Å in mass-weighted distance, and give 0.30 eV to phonons, so the emission peaks at 0.91 eV. Of that relaxation, 0.12 eV is the correction for the cell's size, mostly for the ions' polarisation beyond it. The motion and its forces are only those within the cell. By the forces that set off that motion, the phonons' mean energy is 20 meV, and so the Huang–Rhys factor is 15. That makes the band 0.18 eV wide at half its height in the cold, and 0.30 eV at 300 K. The two states' parabolas cross 0.69 eV up, which is the classical barrier to capture without light. Any error in HSE06's gap passes into these energies. Stiff modes rule the phonons' mean energy, so the Huang–Rhys factor is a lower bound. In our tests in GaN, this method's emission peaks were 0.15 to 0.9 eV too low.", "The level (0/−1) lies inside r²SCAN's own conduction band, and would leave the gap if it moved with that edge to HSE06's. By this method, the last electron at a charge of −1 is bound hardly more deeply, if at all, than one that traps itself in the perfect crystal, which gains perhaps 0.23 eV with its self-interaction avoided. So it may belong or pass to the host, and that charge may not be stable. Only the nearest neighbours are listed, so longer bonds may be left out.", "The remaining notes are on the crystal's structure and ground state.", "Learned potentials relaxed some other structures of this formula and put them higher, and DFT didn't calculate them, so one may still be lower.", "At its size, the gap in r²SCAN is typically 20 to 40% too narrow, by our tests, and can be under half the real one."]}, "run_times": {"this_property": ["Our DFT code, r²SCAN single point (20 atoms, 30 k-points): 29 s on 4 vCPUs (Intel Xeon).", "Our DFT code, HSE06 single point with band energies (20 atoms, 32 k-points, bands at 2 k-points): 2.7 min on 32 vCPUs (Intel Xeon).", "Our DFT code, r²SCAN single point with band energies (20 atoms, 42 k-points, bands at 4 k-points): 45 s on 4 vCPUs (Intel Xeon).", "Our DFT code, r²SCAN DFPT Γ-point phonons, permittivity and Born charges with their ground state (20 atoms, 48 k-points, further k-points of its own for the field's response): 3.3 min on 16 vCPUs (Intel Xeon).", "Our DFT code, r²SCAN DFPT Γ-point phonons with their ground state (20 atoms, 180 k-points): 4.6 min on 16 vCPUs (Intel Xeon).", "pydefect, finite-size charge corrections, 11 runs: 3 to 4 s each on 4 vCPUs (AMD EPYC), summing to 34 s.", "Its runs, timed or not, include those on the perfect crystal, and any on an element, but not those behind its hull of competing phases."]}}